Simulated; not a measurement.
{"formula": "YCo3Ga2", "space_group": "Cmmm", "property": "plasma frequency and Fermi velocity", "method": {"name": "r²SCAN", "program": "The DFT code and BoltzTraP2 26.3.1", "known_error": "In our tests on 28 metals, its plasma frequencies missed the measured ones by 13% in the median and were mostly too high, most of all in the magnets Fe and FeSn, at 1.7 and 2.6 times the measured."}, "notes": ["BoltzTraP2 interpolated the bands from 500 irreducible k-points. The sums over the Fermi surface are at 300 K, without spin–orbit coupling. The plasma frequency is Drude's, unscreened. All electrons are taken to have one mean free path λ, which isn't calculated. Correlations that make electrons heavier are left out.", "These are the figures of the magnetic order that is given, and can change much with that order.", "The remaining notes are on the crystal's structure and ground state.", "r²SCAN puts the magnetic metals Cr, Fe and Co too low in energy beside many of their compounds, so one that has been made can seem unstable, most of all where that element is among its competing phases.", "r²SCAN can give a metal moments that are too large, or that the real one lacks, and can choose the wrong order."], "caution": "The crystal's structure or ground state is in some doubt; see the notes after the results.", "structure": {"cell": {"a": 5.06, "b": 9.373, "c": 3.79}, "sites": [["Y", "2a", 0, 0, 0], ["Co", "2c", 0.5, 0, 0.5], ["Co", "4f", 0.25, 0.25, 0.5], ["Ga", "4i", 0, 0.3365, 0]], "relaxed_in": "r²SCAN", "starting_structure": "a calculated one from the Alexandria database"}, "values": {"plasma_frequency_eV": 1.81, "rms_fermi_velocity_1e5_m_per_s": 2.34, "resistivity_times_mean_free_path_1e-16_ohm_m2": 38.2, "lowest_plasma_frequency_eV": 1.56, "highest_plasma_frequency_eV": 1.99, "resistivity_times_mean_free_path_along_best_axis_1e-16_ohm_m2": 33.5, "resistivity_times_mean_free_path_along_worst_axis_1e-16_ohm_m2": 44.8}, "ground_state": {"method": "r²SCAN", "program": "dft", "energy_above_hull_meV_per_atom": 94, "magnetic_order": "antiferromagnetic"}, "notes_on_the_results": {"notes": ["The plasma frequency is 1.99 eV along c, 1.84 along a and 1.56 along b, with a root mean square of 1.81. On their own k-mesh, these sums have 0.34 states per eV and atom at the Fermi level.", "The resistivity times λ is 33.5 × 10⁻¹⁶ Ω m² along a, 38.0 along c and 44.8 along b, with a harmonic mean of 38.2.", "The remaining notes are on the crystal's structure and ground state.", "The crystal's relaxation began in space group P6/mmm with 6 atoms in the primitive cell, and didn't keep that symmetry.", "Another structure of this formula, one built by analogy with a form of TbCo₃Ga₂, in space group P-62m, lies 40 meV per atom below the crystal.", "Another structure of this formula, a measured one (COD 1524384) in space group P6/mmm, lies 19 meV per atom below the crystal.", "Against the structure on which the magnetic orders were first compared, the lowest one's relaxation strains the crystal by up to 3.8%."]}, "run_times": {"this_property": ["r²SCAN single point with band energies, 5 runs (12 atoms, 480 k-points, spin-polarised): from 20 s (bands at 75 k-points) to 58 s (bands at 320 k-points) on 16 vCPUs, summing to 3.3 min.", "BoltzTraP2, band interpolation and Boltzmann transport, 3 runs (12 atoms, 18 bands): from 6 s (75 irreducible k-points) to 6 s (500 irreducible k-points) on 4 vCPUs (AMD EPYC), summing to 18 s.", "Together these used 54 vCPU-minutes."]}}